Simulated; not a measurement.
{"series": "The ions of Rh(PF3)X, in the gas", "what_changes": "the ligand X", "about": "These values are gathered from the members' own records, and the series may have further members that aren't given here. A pair of members is compared in the methods that have both. The methods disagree on it if two put it in opposite orders, each by more than any stated margin, and it's otherwise too close to tell if one is within that margin. Signs are counted likewise. A percentage is null where the mean size is within the margin. Agreement between methods doesn't show that they're right.", "quantities": [{"quantity": "the vertical ionisation energy, in eV", "methods_and_checks": ["Single points in PySCF, in a triple-zeta basis with diffuse functions (quadruple zeta for CCSD(T)), on ωB97X-D3(BJ) structures, with a shared spin–orbit shift and, unless the value is vertical, zero-point energy. A member may never have been made. The check that follows covers only the members that are marked as within it. On 24 measured vertical ionisation energies of transition metals' compounds (d⁰ and d¹⁰ halides and oxides, metallocenes and two carbonyls), ωB97M-V is off by a mean of 0.22 eV (2.3%), which passes the limit of 5% that was set beforehand, as do its trends."], "members": [{"member": "RhCp(PF3) (X = Cp)", "note": "The methods disagree on the spin of RhCp(PF3): the triplet is lower in PBE0-D3(BJ) and r²SCAN-D4, by up to 0.07 eV. The relaxed RhCp(PF3) is taken as the singlet in every method.", "ωB97M-V": 7.13, "PBE0-D3(BJ)": 7.03, "r²SCAN-D4": 6.96, "B2GP-PLYP-D3(BJ)": 7.18}, {"member": "RhH(PF3) (X = H)", "ωB97M-V": 8.21, "PBE0-D3(BJ)": 8.2, "r²SCAN-D4": 8.2, "B2GP-PLYP-D3(BJ)": 8.43, "CCSD(T)": 8.4}, {"member": "RhCl(PF3) (X = Cl)", "note": "The singlet of RhCl(PF3) lies too close to its triplet to be sure of its spin.", "ωB97M-V": 9.73, "PBE0-D3(BJ)": 9.61, "r²SCAN-D4": 9.54, "B2GP-PLYP-D3(BJ)": 9.77, "CCSD(T)": 9.8}], "agreement": {"margin": 0.05, "all methods": {"on_each_member's_sign": {"agree": 3, "disagree": 0}, "on_each_pair's_order": {"agree": 3, "disagree": 0}}, "PBE0-D3(BJ) against ωB97M-V": {"on_each_member's_sign": {"agree": 3, "disagree": 0}, "on_each_pair's_order": {"agree": 3, "disagree": 0}, "mean_difference": -0.0767, "mean_absolute_difference_as_percent_of_the_mean_size": 0.9, "mean_absolute_difference_in_changes_between_members_as_percent_of_their_mean_size": 4.2}, "r²SCAN-D4 against ωB97M-V": {"on_each_member's_sign": {"agree": 3, "disagree": 0}, "on_each_pair's_order": {"agree": 3, "disagree": 0}, "mean_difference": -0.123, "mean_absolute_difference_as_percent_of_the_mean_size": 1.5, "mean_absolute_difference_in_changes_between_members_as_percent_of_their_mean_size": 6.9}, "B2GP-PLYP-D3(BJ) against ωB97M-V": {"on_each_member's_sign": {"agree": 3, "disagree": 0}, "on_each_pair's_order": {"agree": 3, "disagree": 0}, "mean_difference": 0.103, "mean_absolute_difference_as_percent_of_the_mean_size": 1.2, "mean_absolute_difference_in_changes_between_members_as_percent_of_their_mean_size": 6.9}, "CCSD(T) against ωB97M-V": {"on_each_member's_sign": {"agree": 2, "disagree": 0}, "on_each_pair's_order": {"agree": 1, "disagree": 0}, "mean_difference": 0.13, "mean_absolute_difference_as_percent_of_the_mean_size": 1.4, "mean_absolute_difference_in_changes_between_members_as_percent_of_their_mean_size": 7.9}}}, {"quantity": "the adiabatic ionisation energy, in eV", "methods_and_checks": ["Single points in PySCF, in a triple-zeta basis with diffuse functions (quadruple zeta for CCSD(T)), on ωB97X-D3(BJ) structures, with a shared spin–orbit shift and, unless the value is vertical, zero-point energy. A member may never have been made. Each ion has the lowest form that any start reached. Other isomers weren't searched for, and may lie lower. The check that follows covers only the members that are marked as within it. On 23 measured adiabatic ionisation energies of transition metals' compounds (small oxides, carbonyls, Cp compounds and three monofluorides), ωB97M-V is off by a mean of 0.22 eV (2.9%), which passes the limit of 5% that was set beforehand, as do its trends."], "members": [{"member": "RhCp(PF3) (X = Cp)", "note": "The methods disagree on the spin of RhCp(PF3): the triplet is lower in PBE0-D3(BJ) and r²SCAN-D4, by up to 0.07 eV. The relaxed RhCp(PF3) is taken as the singlet in every method.", "ωB97M-V": 6.79, "PBE0-D3(BJ)": 6.72, "r²SCAN-D4": 6.72, "B2GP-PLYP-D3(BJ)": 6.9}, {"member": "RhH(PF3) (X = H)", "ωB97M-V": 7.89, "PBE0-D3(BJ)": 7.9, "r²SCAN-D4": 7.95, "B2GP-PLYP-D3(BJ)": 8.13, "CCSD(T)": 8.07}, {"member": "RhCl(PF3) (X = Cl)", "note": "The singlet of RhCl(PF3) lies too close to its triplet to be sure of its spin.", "ωB97M-V": 8.68, "PBE0-D3(BJ)": 8.7, "r²SCAN-D4": 8.65, "B2GP-PLYP-D3(BJ)": 8.72, "CCSD(T)": 8.7}], "agreement": {"margin": 0.05, "all methods": {"on_each_member's_sign": {"agree": 3, "disagree": 0}, "on_each_pair's_order": {"agree": 3, "disagree": 0}}, "PBE0-D3(BJ) against ωB97M-V": {"on_each_member's_sign": {"agree": 3, "disagree": 0}, "on_each_pair's_order": {"agree": 3, "disagree": 0}, "mean_difference": -0.0133, "mean_absolute_difference_as_percent_of_the_mean_size": 0.4, "mean_absolute_difference_in_changes_between_members_as_percent_of_their_mean_size": 4.8}, "r²SCAN-D4 against ωB97M-V": {"on_each_member's_sign": {"agree": 3, "disagree": 0}, "on_each_pair's_order": {"agree": 3, "disagree": 0}, "mean_difference": -0.0133, "mean_absolute_difference_as_percent_of_the_mean_size": 0.7, "mean_absolute_difference_in_changes_between_members_as_percent_of_their_mean_size": 6.9}, "B2GP-PLYP-D3(BJ) against ωB97M-V": {"on_each_member's_sign": {"agree": 3, "disagree": 0}, "on_each_pair's_order": {"agree": 3, "disagree": 0}, "mean_difference": 0.13, "mean_absolute_difference_as_percent_of_the_mean_size": 1.7, "mean_absolute_difference_in_changes_between_members_as_percent_of_their_mean_size": 10.6}, "CCSD(T) against ωB97M-V": {"on_each_member's_sign": {"agree": 2, "disagree": 0}, "on_each_pair's_order": {"agree": 1, "disagree": 0}, "mean_difference": 0.1, "mean_absolute_difference_as_percent_of_the_mean_size": 1.2, "mean_absolute_difference_in_changes_between_members_as_percent_of_their_mean_size": 20.3}}}, {"quantity": "the adiabatic electron affinity, in eV", "methods_and_checks": ["Single points in PySCF, in a triple-zeta basis with diffuse functions (quadruple zeta for CCSD(T)), on ωB97X-D3(BJ) structures, with a shared spin–orbit shift and, unless the value is vertical, zero-point energy. A member may never have been made. Each ion has the lowest form that any start reached. Other isomers weren't searched for, and may lie lower. The check that follows covers only the members that are marked as within it. On 36 measured adiabatic electron affinities of transition metals' compounds (mostly oxides and carbonyls, with only two halides), ωB97M-V is off by a mean of 0.20 eV (9.8%), which passes the limit of 12% that was set beforehand, as do its trends."], "members": [{"member": "RhCp(PF3) (X = Cp)", "note": "The methods disagree on the spin of RhCp(PF3): the triplet is lower in PBE0-D3(BJ) and r²SCAN-D4, by up to 0.07 eV. The relaxed RhCp(PF3) is taken as the singlet in every method.", "ωB97M-V": 1.76, "PBE0-D3(BJ)": 1.77, "r²SCAN-D4": 1.87, "B2GP-PLYP-D3(BJ)": 1.82}, {"member": "RhH(PF3) (X = H)", "ωB97M-V": 1.49, "PBE0-D3(BJ)": 1.42, "r²SCAN-D4": 1.42, "B2GP-PLYP-D3(BJ)": 1.5, "CCSD(T)": 1.43}, {"member": "RhCl(PF3) (X = Cl)", "note": "The singlet of RhCl(PF3) lies too close to its triplet to be sure of its spin.", "ωB97M-V": 3.04, "PBE0-D3(BJ)": 2.92, "r²SCAN-D4": 2.98, "B2GP-PLYP-D3(BJ)": 3.29, "CCSD(T)": 3.17}], "agreement": {"margin": 0.05, "all methods": {"on_each_member's_sign": {"agree": 3, "disagree": 0}, "on_each_pair's_order": {"agree": 3, "disagree": 0}}, "PBE0-D3(BJ) against ωB97M-V": {"on_each_member's_sign": {"agree": 3, "disagree": 0}, "on_each_pair's_order": {"agree": 3, "disagree": 0}, "mean_difference": -0.06, "mean_absolute_difference_as_percent_of_the_mean_size": 3.2, "mean_absolute_difference_in_changes_between_members_as_percent_of_their_mean_size": 8.4}, "r²SCAN-D4 against ωB97M-V": {"on_each_member's_sign": {"agree": 3, "disagree": 0}, "on_each_pair's_order": {"agree": 3, "disagree": 0}, "mean_difference": -0.00667, "mean_absolute_difference_as_percent_of_the_mean_size": 3.8, "mean_absolute_difference_in_changes_between_members_as_percent_of_their_mean_size": 11.6}, "B2GP-PLYP-D3(BJ) against ωB97M-V": {"on_each_member's_sign": {"agree": 3, "disagree": 0}, "on_each_pair's_order": {"agree": 3, "disagree": 0}, "mean_difference": 0.107, "mean_absolute_difference_as_percent_of_the_mean_size": 5.1, "mean_absolute_difference_in_changes_between_members_as_percent_of_their_mean_size": 15.5}, "CCSD(T) against ωB97M-V": {"on_each_member's_sign": {"agree": 2, "disagree": 0}, "on_each_pair's_order": {"agree": 1, "disagree": 0}, "mean_difference": 0.035, "mean_absolute_difference_as_percent_of_the_mean_size": 4.2, "mean_absolute_difference_in_changes_between_members_as_percent_of_their_mean_size": 12.3}}}, {"quantity": "the peak of the total cross section for ionisation by electrons, in Å²", "methods_and_checks": ["The binary-encounter-Bethe (BEB) model, on PySCF's Hartree–Fock orbitals with its threshold moved to DFT's ionisation energy, or on G₀W₀'s levels from ωB97X-D3(BJ). Both have core potentials beyond Ne. On 1 measured peak cross section of a transition metal's compound, BEB on Hartree–Fock's levels is off by 0.30 Å² (2.0%), but that is too few to judge."], "members": [{"member": "RhCp(PF3) (X = Cp)", "note": "The methods disagree on the spin of RhCp(PF3): the triplet is lower in PBE0-D3(BJ) and r²SCAN-D4, by up to 0.07 eV. The relaxed RhCp(PF3) is taken as the singlet in every method.", "BEB on Hartree–Fock's levels": 20.9, "BEB on G₀W₀'s levels": 25.1}, {"member": "RhH(PF3) (X = H)", "BEB on Hartree–Fock's levels": 11.4, "BEB on G₀W₀'s levels": 13.7}, {"member": "RhCl(PF3) (X = Cl)", "note": "The singlet of RhCl(PF3) lies too close to its triplet to be sure of its spin.", "BEB on Hartree–Fock's levels": 12.9, "BEB on G₀W₀'s levels": 15.1}], "agreement": {"BEB on G₀W₀'s levels against BEB on Hartree–Fock's levels": {"on_each_member's_sign": {"agree": 3, "disagree": 0}, "on_each_pair's_order": {"agree": 3, "disagree": 0}, "mean_difference": 2.9, "mean_absolute_difference_as_percent_of_the_mean_size": 19.2, "mean_absolute_difference_in_changes_between_members_as_percent_of_their_mean_size": 21.1}}}, {"quantity": "the mean static electronic polarisability, in Å³", "methods_and_checks": ["ωB97M-V without its VV10 term, in PySCF, with all electrons in x2c-TZVPPall and diffuse functions. The polarisability is the electronic part alone, from the dipole in small static fields. The check that follows covers only the members that are marked as within it. On 16 measured polarisabilities (of hydrides, halides, three metallocenes and OsO4), ωB97M-V is off by a mean of 0.31 Å³ (3.6%), which passes the limit of 6% that was set beforehand, as do its trends."], "members": [{"member": "RhCp(PF3) (X = Cp)", "note": "The methods disagree on the spin of RhCp(PF3): the triplet is lower in PBE0-D3(BJ) and r²SCAN-D4, by up to 0.07 eV. The relaxed RhCp(PF3) is taken as the singlet in every method.", "ωB97M-V": 16.8}, {"member": "RhH(PF3) (X = H)", "ωB97M-V": 8.67}, {"member": "RhCl(PF3) (X = Cl)", "note": "The singlet of RhCl(PF3) lies too close to its triplet to be sure of its spin.", "ωB97M-V": 11.2}]}]}